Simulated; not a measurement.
{"what": "The passage of one Ir atom through monolayer 1T-HfSe₂ with two Se vacancies, one in each face and as close as they can be.", "series": ["Metals through monolayer 1T-HfSe₂ with two Se vacancies, one in each face and as close as they can be (the metal changes)", "Ir through openings in monolayer 1T-HfSe₂ (the opening changes)", "Ir through sheets with two chalcogen vacancies, one in each face and as close as they can be (the sheet changes)"], "method": "Plane-wave PAW DFT in our DFT code, with a smooth cutoff about 570 eV, Gaussian smearing of 0.01 eV, a dipole correction and a search for lower electronic states at each minimum and top. Structures, and every value that names no other method, are from r²SCAN+rVV10 on Γ alone, at its own lattice constant. The values of HSE06+rVV10, rev-vdW-DF2, RPBE are single points at those structures, and not their own minima or saddles. HSE06's rVV10 has our DFT code's own fitted damping. RPBE has no dispersion. Each value under energies includes the change that r²SCAN+rVV10 gave on a Γ-centred 3×3 k-mesh. The periodic cell is neutral, with one guest, and the sheet free-standing, with no substrate, metal film or field. Energies are static, with no zero-point or thermal terms, and with collinear spin and no spin–orbit coupling.", "search": "The learned potential PET-MAD-S 1.6 proposed the structures: it dropped the atom on up to ten spots of each face (or of one, where they're alike) and put it at 16 random places in the sheet, all within 3.5 Å of the defect's middle, and relaxed 7 ways through, of which 2 had their minima relaxed in DFT. The minima and tops given here were then relaxed in r²SCAN+rVV10, with every atom free and the cell fixed, the tops by a climbing elastic band. The atom was also dropped into the widest channel in r²SCAN+rVV10 itself. The path is the lowest over all those hops, which may be joined through copies by symmetry. Hops that looked far lower than the highest weren't climbed. No path was tried on which the atom stays behind in place of one of the sheet's, so a lower route may exist.", "lab_check": "The barriers are unchecked, as we found no measured one for a metal's passage through a known opening. Against related measurements, mostly on supported sheets or bulk crystals, r²SCAN+rVV10 missed two of our marks. Taking a top under the free atom's energy plus 0.3 eV as passable, it gave 4 of 5 reported outcomes (3 of them inferred with DFT's help), but not the only one that was blocked, Au at bilayer silica. For K on graphene it gave a binding 46% (0.46 eV) stronger, and a height just over 7% lower, than those on graphite, against marks of 25% and 7%. It met our marks on 6 bond lengths in graphene's holes (1.2% off on average; 4 are EXAFS fits of N-doped carbon powders) and on adatoms' sites and magnetism (5 of 6 right, but not Co's site).", "known_errors": "The search can miss a lower path or minimum. A second one, with other random starts and twice the effort, moved 5 of 58 random cases' barriers by over 0.1 eV: one down by 0.4 eV (53%), and four up by 8 to 14%. Another learned potential led DFT to a barrier over 0.1 eV lower in 2 of 27 (by 4 to 5%), and to such a deeper minimum in 1 of 28 (by 7% of its binding). Cells about twice as large moved 10 barriers by 0.05 eV on average (1.5% of their mean, but 45% of the smallest), and their binding energies by up to 7%, though the cases that depend most on the k-mesh weren't among them. In 4 cases VASP, on the same structures, differed by up to 0.02 eV in the barrier (at most 8%) and up to 0.13 eV in the binding energy (29% of that one).", "definitions": "A minimum counts if the guest has pulled none of the sheet's atoms from its place and lies within 4.3 Å of the defect's axis, or else only where no other was found. A landing is the lowest such one that an atom dropped from that side relaxed into, which can lie within the sheet, or at which the proposed paths stopped at over 2.1 Å from the middle on that side, if the way from there has the same top. A barrier is the path's top over that landing, so it leaves out the energy to get away again afterwards. The binding energy is the free atom's and the empty sheet's, less that of the deepest minimum that counts, which needn't lie on the path. A height is over the sheet's middle plane, as that lies about the atom. The solid metal is fcc Ir.", "empty_sheet": {"cell": "Hf16Se30", "unstrained_lattice_constant_A": 3.755, "faces_are_alike": true, "widest_straight_channel_radius_to_the_nuclei_A": 2.28, "cell_moment_muB": {"r²SCAN+rVV10": 2.0, "HSE06+rVV10": 2.0, "rev-vdW-DF2": 2.0, "RPBE": 2.0}, "about_the_moments": "On the finer k-mesh r²SCAN+rVV10 gives the cell 1.78 μB, so these moments, and the splitting of any levels, come partly from the coarser one.", "highest_filled_and_lowest_empty_level_from_the_upper_vacuum_eV": {"r²SCAN+rVV10": [-4.89, -4.8], "HSE06+rVV10": [-4.94, -4.68]}, "about": "This is the lowest form that was found from starts near the plain cut. One whose atoms have hopped to other sites could be lower.", "largest_move_as_the_opening_relaxed_A": 0.4}, "free_atom_moment_muB": {"r²SCAN+rVV10": 3.0, "HSE06+rVV10": 3.0, "rev-vdW-DF2": 3.0, "RPBE": 3.0}, "outcome": "In r²SCAN+rVV10 the opening holds the atom 3.8 eV more tightly than the perfect sheet does, so getting away costs more than passing.", "energies": {"barrier_from_above_eV": {"r²SCAN+rVV10": 1.52, "HSE06+rVV10": 1.58, "rev-vdW-DF2": 1.43, "RPBE": 1.6}, "binding_energy_eV": {"r²SCAN+rVV10": 8.63, "HSE06+rVV10": 8.37, "rev-vdW-DF2": 8.61, "RPBE": 7.46}, "top_over_the_free_atom_eV": {"r²SCAN+rVV10": -7.12, "HSE06+rVV10": -6.79, "rev-vdW-DF2": -7.18, "RPBE": -5.86}, "deepest_minimum_over_the_solid_metal_eV": {"r²SCAN+rVV10": -1.05}, "top_over_the_solid_metal_eV": {"r²SCAN+rVV10": 0.47}, "deepest_minimum_over_an_adatom_on_the_perfect_sheet_eV": {"r²SCAN+rVV10": -3.75, "HSE06+rVV10": -3.59, "rev-vdW-DF2": -3.22, "RPBE": -3.16}, "top_over_an_adatom_on_the_perfect_sheet_eV": {"r²SCAN+rVV10": -2.24, "HSE06+rVV10": -2.01, "rev-vdW-DF2": -1.8, "RPBE": -1.56}}, "rates": {"about": "log₁₀ of the passages a second of an atom at the upper landing, by Arrhenius's law with an assumed, and not calculated, attempt frequency of 10¹³ per second. It leaves out getting away on the far side, and the atom's leaving by easier ways.", "at_100_C": {"r²SCAN+rVV10": -7.5, "HSE06+rVV10": -8.3, "rev-vdW-DF2": -6.3, "RPBE": -8.6, "spread_in_decades": 2.3}, "at_400_C": {"r²SCAN+rVV10": 1.6, "HSE06+rVV10": 1.2, "rev-vdW-DF2": 2.3, "RPBE": 1.0, "spread_in_decades": 1.3}}, "landing_from_above": {"height_A": 1.47, "nearest_neighbours_A": {"Hf": [2.52, 2.54, 2.54]}, "guest_hirshfeld_moment_muB": 0.01, "guest_bader_charge_e": -1.21, "largest_move_of_a_sheet_atom_A": 0.55, "cell_moment_muB": {"r²SCAN+rVV10": 1.0, "HSE06+rVV10": 1.0, "rev-vdW-DF2": 1.0, "RPBE": 1.0}, "about_the_moments": "On the finer k-mesh r²SCAN+rVV10 gives the cell 0.57 μB, so these moments, and the splitting of any levels, come partly from the coarser one.", "highest_filled_and_lowest_empty_level_from_the_upper_vacuum_eV": {"r²SCAN+rVV10": [-4.9, -4.74], "HSE06+rVV10": [-4.95, -4.62]}}, "top_of_the_path": {"height_A": -0.25, "nearest_neighbours_A": {"Hf": [2.45, 2.45, 2.54]}, "guest_hirshfeld_moment_muB": 0.0, "guest_bader_charge_e": -1.23, "largest_move_of_a_sheet_atom_A": 0.21, "cell_moment_muB": {"r²SCAN+rVV10": 1.0, "HSE06+rVV10": 1.0, "rev-vdW-DF2": 1.0, "RPBE": 1.0}, "about_the_moments": "On the finer k-mesh r²SCAN+rVV10 gives the cell 0.76 μB, so these moments, and the splitting of any levels, come partly from the coarser one.", "highest_filled_and_lowest_empty_level_from_the_upper_vacuum_eV": {"r²SCAN+rVV10": [-5.05, -4.91], "HSE06+rVV10": [-5.11, -4.8]}, "energy_of_bending_the_sheet_alone_eV": 0.68}, "path": {"about": "From above to below, in r²SCAN+rVV10, without the finer mesh. Energies count from the landing from above, and the images' include the smearing's entropy.", "steps": [{"minimum_eV": 0.0, "height_A": 1.47, "nearest_neighbours_A": {"Hf": [2.52, 2.54, 2.54]}}, {"hop": "climbed", "top_eV": 0.78, "images_height_A": [1.47, 1.42, 1.07, 0.96, 0.97], "images_eV": [0.0, 0.02, 0.39, 0.78, 0.55], "images_cell_moment_muB": [1.0, 1.0, 1.0, 1.0, 1.0]}, {"minimum_eV": 0.55, "height_A": 0.97, "nearest_neighbours_A": {"Hf": [2.52, 2.53, 2.6], "Se": [2.6, 2.6]}}, {"hop": "climbed", "images_height_A": [0.97, 0.62, -0.25, -0.76, -1.27, -1.47], "images_eV": [0.55, 0.79, 1.74, 1.21, 0.16, 0.0], "images_cell_moment_muB": [1.0, 1.0, 1.0, 1.0, 1.0, 1.0]}, {"minimum_eV": 0.0, "height_A": -1.47, "nearest_neighbours_A": {"Hf": [2.52, 2.54, 2.54]}}], "crosses_this_far_from_the_axis_A": 1.0, "higher_paths_tops_eV": [2.09]}, "structures": {"about": "Cartesian positions in Å, from r²SCAN+rVV10, of the guest and of 24 of the sheet's atoms about its way.", "cell": [[15.019, 0.0, 0.0], [-7.51, 13.007, 0.0], [0.0, 0.0, 17.0]], "empty": ["Hf -1.10 1.91 0.00", "Hf -2.87 4.96 0.00", "Se -0.92 3.84 1.60", "Se -2.86 2.72 -1.60", "Hf 2.87 -4.96 0.00", "Hf 1.10 -1.91 0.00", "Se 2.86 -2.72 1.60", "Se 0.92 -3.84 -1.60", "Hf 3.10 1.79 -0.24", "Se 4.64 0.57 1.47", "Se 2.68 -0.51 -1.49", "Hf 0.95 4.90 -0.06", "Se 2.81 3.73 1.47", "Se 0.90 2.58 -1.49", "Hf 4.72 -1.63 -0.06", "Se -4.85 -2.80 1.69", "Hf -4.72 1.63 0.06", "Se -2.68 0.51 1.49", "Se -4.64 -0.57 -1.47", "Hf -0.95 -4.90 0.06", "Se 0.95 -5.95 1.60", "Hf -3.10 -1.79 0.24", "Se -0.90 -2.58 1.49", "Se -2.81 -3.73 -1.48"], "landing_from_above": ["Ir 0.91 0.53 1.48", "Hf -0.81 1.83 0.15", "Hf -2.85 4.90 -0.07", "Se -0.91 3.90 1.61", "Se -2.76 2.66 -1.51", "Hf 2.82 -4.92 -0.07", "Hf 1.19 -1.62 0.15", "Se 2.92 -2.73 1.61", "Se 0.92 -3.72 -1.51", "Hf 2.66 1.54 -0.02", "Se 4.66 0.51 1.51", "Se 2.81 -0.59 -1.64", "Hf 0.99 4.92 -0.08", "Se 2.77 3.78 1.51", "Se 0.89 2.72 -1.65", "Hf 4.75 -1.60 -0.08", "Se -4.88 -2.82 1.73", "Hf -4.68 1.63 0.03", "Se -2.69 0.52 1.51", "Se -4.60 -0.59 -1.46", "Hf -0.93 -4.87 0.03", "Se 0.96 -5.95 1.56", "Hf -3.10 -1.79 0.32", "Se -0.90 -2.59 1.51", "Se -2.81 -3.69 -1.46"], "top_of_the_path": ["Ir -0.84 -0.48 -0.27", "Hf -1.11 1.95 -0.19", "Hf -2.87 4.95 0.06", "Se -0.90 3.84 1.58", "Se -2.99 2.82 -1.65", "Hf 2.86 -4.96 0.06", "Hf 1.13 -1.94 -0.20", "Se 2.87 -2.70 1.58", "Se 0.95 -4.00 -1.65", "Hf 3.07 1.77 -0.32", "Se 4.59 0.59 1.45", "Se 2.80 -0.53 -1.59", "Hf 0.94 4.91 -0.04", "Se 2.80 3.68 1.45", "Se 0.95 2.69 -1.59", "Hf 4.73 -1.64 -0.04", "Se -4.83 -2.79 1.72", "Hf -4.69 1.60 0.05", "Se -2.82 0.65 1.56", "Se -4.66 -0.59 -1.48", "Hf -0.96 -4.86 0.04", "Se 0.94 -5.96 1.60", "Hf -2.99 -1.73 0.25", "Se -0.85 -2.77 1.55", "Se -2.84 -3.74 -1.48"]}, "run_times": ["relaxation with r²SCAN+rVV10 in our DFT code (3 atoms): 8 s on 8 vCPUs (AMD EPYC).", "starting structures, relaxed by the learned potential PET-MAD-S 1.6 (46 atoms): 51 s on 4 vCPUs (AMD EPYC).", "r²SCAN+rVV10 relaxations in our DFT code, with searches for lower electronic states, 23 runs (46 to 47 atoms): 120 to 1,117 s each on 16 vCPUs (AMD EPYC).", "a search for resting places and paths, by the learned potential PET-MAD-S 1.6 (47 atoms): 323 s on 8 vCPUs (AMD EPYC).", "r²SCAN+rVV10 climbing elastic band in our DFT code, with a search for lower electronic states at its top, 4 runs (47 atoms): 627 to 2,771 s each on 16 vCPUs (AMD EPYC).", "single points in our DFT code, with searches for lower electronic states, by r²SCAN+rVV10, rev-vdW-DF2, RPBE, 4 runs (1 to 47 atoms): 139 to 1,689 s each on 16 vCPUs (AMD EPYC).", "HSE06+rVV10 single point in our DFT code, started from r²SCAN+rVV10's, with searches for lower electronic states, 4 runs (1 to 47 atoms): 32 to 77 s each on one H200.", "single points in our DFT code, with searches for lower electronic states, by r²SCAN+rVV10 (46 atoms): 400 s on 16 vCPUs (AMD EPYC).", "r²SCAN+rVV10 relaxation of the solid metal in our DFT code (1 atoms): 9 s on 8 vCPUs (AMD EPYC)."]}